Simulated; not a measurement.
{"formula": "Mg2Pd4Cu2B", "space_group": "I4/mmm", "property": "relaxed structure and formation energy", "method": {"name": "r²SCAN", "program": "dft", "known_error": "On alloys and other crystals with few anions or none in our tests, it missed measured formation enthalpies by 0.05 eV per atom and volumes by 1.5% on average. Its competing phases and elements may have used any of our builds. Put on one zero, their energies agreed within 0.13 meV per atom in nine of ten, but about one magnetic run in fifty ended in another state."}, "notes": ["A learned potential took the relaxation's first steps, and DFT finished it. No distortion of lower symmetry was looked for, except any that an order of spins or orbitals brings, so the crystal may be unstable against one.", "The hull is built from a list of measured and predicted phases of these elements, in the same method. Most of those were relaxed by a learned potential and then loosely by DFT, which in a few left the potential's cell as it was.", "In our tests the cohesive energies of 22 transition metals missed by 0.4 eV per atom on average, and a compound carries its elements' errors in proportion.", "The states at the Fermi level are averaged over about 0.1 eV.", "Our list of phases has no other structure of this formula, so none was compared."], "values": {"formation_energy_eV_per_atom": -0.449, "energy_above_hull_meV_per_atom": 13, "cohesive_energy_eV_per_atom": 4.2, "band_gap_eV": 0.0, "states_at_fermi_level_per_eV_per_atom": 0.32, "unenhanced_sommerfeld_coefficient_mJ_per_K2_per_mol_of_atoms": 0.74, "density_g_per_cm3": 8.2, "volume_Å3_per_atom": 13.78, "magnetic_order": "none", "dimensions_of_bonding": 3, "is_polar": false, "nearest_neighbours_Å": {"Cu–B": 2.03, "Pd–B": 2.06, "Mg–Pd": 2.78}, "neighbours": {"Mg": "8 Pd at 2.78 Å and 4 Cu at 2.85 Å [cuboctahedron]", "Pd": "1 B at 2.06 Å, 4 Cu (2 at 2.66 and 2 at 2.89 Å), 4 Mg at 2.78 Å and 4 Pd (2 at 2.79 and 2 at 2.91 Å)", "Cu": "1 B at 2.03 Å, 8 Pd (4 at 2.66 and 4 at 2.89 Å) and 4 Mg at 2.85 Å", "B": "2 Cu at 2.03 Å and 4 Pd at 2.06 Å [BCu₂Pd₄ octahedron]"}, "shortest_distances_of_other_pairs_Å": {"Cu–Cu": 3.58, "Mg–Mg": 3.82}, "lowest_mixture_of_other_formulas": [{"formula": "Mg2Pd6B", "space_group": "Fm-3m", "share_of_atoms": 0.517, "formation_energy_eV_per_atom": -0.598, "structure_is_from": "Alexandria"}, {"formula": "Cu", "share_of_atoms": 0.222}, {"formula": "MgPd", "space_group": "Pm-3m", "share_of_atoms": 0.199, "formation_energy_eV_per_atom": -0.717, "structure_is_from": "the Materials Project"}, {"formula": "MgB7", "space_group": "Imma", "share_of_atoms": 0.061, "formation_energy_eV_per_atom": -0.16, "structure_is_from": "the Materials Project"}], "energy_above_that_mixture_meV_per_atom": 13}, "structure": {"cell": {"a": 5.698, "c": 7.639}, "sites": [["Mg", "4d", 0, 0.5, 0.25], ["Pd", "8h", 0.2553, 0.2553, 0], ["Cu", "4e", 0, 0, 0.2659], ["B", "2a", 0, 0, 0]], "relaxed_in": "r²SCAN", "before_relaxation": {"source": "a calculated one from the Alexandria database", "space_group": "I4/mmm", "cell": {"a": 5.746, "c": 7.754}, "sites": [["Mg", "4d", 0, 0.5, 0.25], ["Pd", "8h", 0.2555, 0.2555, 0], ["Cu", "4e", 0, 0, 0.2643], ["B", "2a", 0, 0, 0]]}}, "notes_on_the_results": {"notes": ["The formation energy is relative to hcp Mg, fcc Pd (ferromagnetic in r²SCAN, unlike the real metal; the moments lower that metal by about 10 meV per Pd atom), fcc Cu and α-rhombohedral B.", "No lower state came from starting with parallel spins."]}, "run_times": {"relaxation_and_ground_state": ["The learned potential PET-MAD, first guess at the structure, which DFT may not use (9 atoms): 16 s on 4 vCPUs (AMD EPYC).", "r²SCAN single point, 5 runs (9 atoms): from 9 s (75 k-points, spin-polarised) to 17 s (9×9×9 k-mesh) on 4 vCPUs (AMD EPYC), summing to 65 s.", "r²SCAN relaxation (9 atoms, 7×7×7 k-mesh, 4 steps): 16 s on 4 vCPUs (AMD EPYC).", "r²SCAN single point with band energies (9 atoms, 7×7×7 k-mesh, bands at 150 k-points): 37 s on 4 vCPUs (AMD EPYC).", "Together these used 8.9 vCPU-minutes."]}}